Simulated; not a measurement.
{"formula": "Mg6ZnGa2", "space_group": "Immm", "property": "plasma frequency and Fermi velocity", "method": {"name": "r²SCAN", "program": "The DFT code and BoltzTraP2 26.3.1", "known_error": "In our tests on 28 metals, its plasma frequencies missed the measured ones by 13% in the median and were mostly too high, most of all in the magnets Fe and FeSn, at 1.7 and 2.6 times the measured."}, "notes": ["BoltzTraP2 interpolated the bands from 454 irreducible k-points. The sums over the Fermi surface are at 300 K, without spin–orbit coupling. The plasma frequency is Drude's, unscreened. All electrons are taken to have one mean free path λ, which isn't calculated. Correlations that make electrons heavier are left out."], "values": {"plasma_frequency_eV": 5.16, "rms_fermi_velocity_1e5_m_per_s": 7.38, "resistivity_times_mean_free_path_1e-16_ohm_m2": 14.6, "lowest_plasma_frequency_eV": 4.87, "highest_plasma_frequency_eV": 5.68, "resistivity_times_mean_free_path_along_best_axis_1e-16_ohm_m2": 12.0, "resistivity_times_mean_free_path_along_worst_axis_1e-16_ohm_m2": 16.6}, "structure": {"cell": {"a": 4.55, "b": 6.447, "c": 13.664}, "sites": [["Mg", "4g", 0, 0.2499, 0], ["Mg", "8l", 0, 0.2498, 0.3338], ["Zn", "2b", 0, 0.5, 0.5], ["Ga", "4j", 0.5, 0, 0.3332]], "relaxed_in": "r²SCAN", "starting_structure": "a calculated one from the Alexandria database"}, "ground_state": {"method": "r²SCAN", "program": "dft", "energy_above_hull_meV_per_atom": 87, "magnetic_order": "none"}, "notes_on_the_results": {"notes": ["The plasma frequency is 5.68 eV along a, 4.88 along b and 4.87 along c, with a root mean square of 5.16. On their own k-mesh, these sums have 0.42 states per eV and atom at the Fermi level.", "The resistivity times λ is 12.0 × 10⁻¹⁶ Ω m² along a, 16.1 along c and 16.6 along b, with a harmonic mean of 14.6."]}, "run_times": {"this_property": ["r²SCAN single point with band energies (9 atoms, 240 k-points, bands at 77 k-points): 21 s on 4 vCPUs (Intel Xeon).", "r²SCAN single point with band energies, 4 runs (9 atoms, 240 k-points): from 11 s (bands at 188 k-points) to 20 s (bands at 454 k-points) on 16 vCPUs (Intel Xeon), summing to 62 s.", "BoltzTraP2, band interpolation and Boltzmann transport, 3 runs (9 atoms): from 8 s (7 bands, 454 irreducible k-points) to 9 s (7 bands, 188 irreducible k-points) on 4 vCPUs (AMD EPYC), summing to 26 s.", "Together these used 20 vCPU-minutes."]}}